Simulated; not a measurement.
{"material": "amorphous Hf₀.₈Al₀.₂O₁.₉ on monolayer MoSe₂", "family": "amorphous insulators on monolayer channels", "design": {"channel": "MoSe2", "host": "Hf", "guest": "Al", "share": 0.2, "nitrogen": 0}, "what": "one cell of amorphous Hf₀.₈Al₀.₂O₁.₉", "formula": "Al8Hf32O76", "method": "Quenched from the melt with the learned potential PET-MAD, which also gave the vibrations, and relaxed with its cell in r²SCAN (our DFT code). The gap with vibrations is from one snapshot, so its difference from the gap at rest is noisy. A gap is at Γ. It passes over one filled level for every 20 anions, and up to as many empty ones that are spread over fewer than ten atoms. The optical permittivity is from r²SCAN in VASP.", "check_against_measurements": {"summary": "This method failed its check, against 20 barriers for holes by photoemission on MoS₂ and WS₂ of one or more layers. A change of insulator was 1.31 eV off (root mean square), where 0.5 was allowed and predicting no change gives 1.28. The values were 1.0 eV off, and the worst, one each of TiO₂ and ZnO, 2.5 eV. Three changes of channel on silica were 0.95 eV off, against 0.57. Six conduction edges by internal photoemission were from 0.4 eV too low to 1.4 eV too high. These figures are from before hydrogen was tethered to the anions in the melt. The channel's gap, which the barrier for electrons subtracts, is unchecked, as are the density, the permittivity and the bonds.", "properties": {}}, "caveats": ["By our own rule, a cell is partly crystallised if its cations' strongest Bragg peak is over half a perfect crystal's. Glassy ones have 0.15 to 0.4 of it, and some lie between.", "The hybrid's gaps of these glasses can miss those of real films by about 2 eV either way. Silica's is 9.9 eV against a measured 8.9 (Afanas'ev and Stesmans, 2000)."], "quench_ps": 13.8, "partly_crystallised": false, "density_g_cm3": 7.997, "optical_permittivity_zz": 3.853, "gap_ev": {"r2scan": 4.643, "hse06": 5.745, "dielectric_dependent_pbe0": 6.592, "dielectric_dependent_pbe0_with_vibrations": 6.288}, "cations": {"Al": {"anions_around": 4.375, "median_bond_angstrom": 1.781}, "Hf": {"anions_around": 6.188, "median_bond_angstrom": 2.1}}, "largest_force_left_ev_angstrom": 0.053, "structure_from_learned_potential": {"lattice_angstrom": [[11.426, 0.0, 0.0], [0.0, 11.426, 0.0], [0.0, 0.0, 11.426]], "sites_fractional": [["O", 0.5649, 0.1254, 0.2133], ["O", 0.3854, 0.8643, 0.7424], ["O", 0.1839, 0.7209, 0.5774], ["O", 0.3489, 0.6294, 0.714], ["O", 0.9679, 0.3404, 0.5919], ["O", 0.2033, 0.8465, 0.3462], ["O", 0.2623, 0.7257, 0.9251], ["Hf", 0.9846, 0.5945, 0.8392], ["O", 0.5761, 0.5792, 0.2931], ["O", 0.9397, 0.4207, 0.3627], ["O", 0.0211, 0.0989, 0.7031], ["O", 0.8145, 0.9683, 0.4025], ["O", 0.157, 0.3055, 0.4556], ["O", 0.2785, 0.908, 0.1328], ["Hf", 0.8533, 0.291, 0.2906], ["O", 0.2074, 0.4895, 0.5962], ["Hf", 0.5038, 0.7186, 0.693], ["Hf", 0.2999, 0.385, 0.3729], ["O", 0.8038, 0.5909, 0.8132], ["O", 0.89, 0.9825, 0.8562], ["O", 0.8269, 0.8578, 0.0214], ["Hf", 0.6564, 0.8847, 0.9839], ["Hf", 0.9697, 0.0196, 0.332], ["Hf", 0.4569, 0.0063, 0.8192], ["Hf", 0.6222, 0.7483, 0.2544], ["O", 0.9207, 0.1741, 0.4298], ["Hf", 0.7377, 0.8455, 0.5116], ["O", 0.7804, 0.6704, 0.1835], ["O", 0.5926, 0.8508, 0.3967], ["Al", 0.197, 0.0349, 0.1114], ["Hf", 0.7627, 0.1161, 0.5148], ["Hf", 0.5293, 0.1873, 0.3774], ["O", 0.5622, 0.3176, 0.5237], ["O", 0.5901, 0.8587, 0.6204], ["O", 0.4301, 0.3842, 0.7222], ["O", 0.4397, 0.8015, 0.2335], ["Al", 0.1242, 0.5498, 0.2165], ["O", 0.6003, 0.6047, 0.5972], ["O", 0.181, 0.2568, 0.7212], ["O", 0.4343, 0.5653, 0.0545], ["Hf", 0.9712, 0.9295, 0.7087], ["O", 0.3894, 0.5156, 0.4652], ["Al", 0.1729, 0.8564, 0.4956], ["O", 0.229, 0.6543, 0.1675], ["O", 0.0007, 0.6851, 0.9831], ["Al", 0.9943, 0.706, 0.5875], ["O", 0.7471, 0.4943, 0.4677], ["O", 0.3119, 0.4097, 0.9291], ["O", 0.6419, 0.923, 0.1721], ["Hf", 0.4644, 0.9082, 0.4981], ["Hf", 0.0515, 0.466, 0.5016], ["Hf", 0.9246, 0.7469, 0.1212], ["Al", 0.2834, 0.7859, 0.2271], ["O", 0.5909, 0.0657, 0.4951], ["O", 0.1522, 0.5346, 0.8387], ["O", 0.4941, 0.1341, 0.7143], ["O", 0.1211, 0.4731, 0.0796], ["Hf", 0.3359, 0.2846, 0.058], ["O", 0.4907, 0.961, 0.9937], ["O", 0.1287, 0.0773, 0.2447], ["Hf", 0.5663, 0.4838, 0.4508], ["Hf", 0.2528, 0.0683, 0.3764], ["O", 0.569, 0.7198, 0.8553], ["O", 0.2927, 0.3672, 0.2008], ["O", 0.3305, 0.1181, 0.1302], ["O", 0.3498, 0.2127, 0.4075], ["Hf", 0.8453, 0.5763, 0.33], ["Al", 0.3055, 0.6164, 0.5594], ["O", 0.8311, 0.7352, 0.6156], ["O", 0.7602, 0.7212, 0.3887], ["O", 0.169, 0.5062, 0.356], ["O", 0.8513, 0.1012, 0.2056], ["O", 0.6464, 0.5096, 0.9988], ["Hf", 0.0652, 0.2069, 0.5692], ["O", 0.6741, 0.2682, 0.8725], ["Al", 0.5504, 0.6326, 0.9804], ["O", 0.0312, 0.7517, 0.7469], ["Hf", 0.7484, 0.4309, 0.8831], ["O", 0.2895, 0.9622, 0.5232], ["O", 0.6427, 0.9841, 0.8303], ["Hf", 0.918, 0.0196, 0.0345], ["O", 0.9721, 0.6247, 0.4532], ["O", 0.9753, 0.2869, 0.1695], ["O", 0.4063, 0.744, 0.5262], ["O", 0.922, 0.433, 0.9168], ["O", 0.9737, 0.9075, 0.1865], ["Hf", 0.2257, 0.7744, 0.769], ["O", 0.6971, 0.4254, 0.7149], ["O", 0.1515, 0.9381, 0.7728], ["Hf", 0.0231, 0.3266, 0.0172], ["O", 0.6011, 0.7405, 0.0722], ["Hf", 0.4505, 0.9738, 0.1661], ["O", 0.5025, 0.3678, 0.3168], ["O", 0.7405, 0.188, 0.6721], ["O", 0.7312, 0.0624, 0.0193], ["O", 0.3182, 0.0931, 0.8766], ["O", 0.1659, 0.2364, 0.9784], ["Hf", 0.1532, 0.1116, 0.8404], ["Hf", 0.5703, 0.2877, 0.6982], ["Hf", 0.7632, 0.1171, 0.8356], ["Hf", 0.7777, 0.562, 0.6329], ["O", 0.0935, 0.023, 0.9978], ["Al", 0.7007, 0.0678, 0.1736], ["O", 0.5032, 0.3153, 0.074], ["O", 0.9897, 0.6192, 0.2267], ["O", 0.021, 0.8582, 0.54], ["O", 0.7091, 0.2153, 0.3703], ["O", 0.4208, 0.0124, 0.3455], ["O", 0.82, 0.9764, 0.6214], ["Hf", 0.2643, 0.4129, 0.7512], ["Hf", 0.2609, 0.5699, 0.0016], ["O", 0.7417, 0.4111, 0.2179], ["O", 0.9169, 0.1862, 0.9452], ["Hf", 0.5737, 0.4434, 0.161], ["O", 0.9687, 0.5567, 0.6534], ["O", 0.0975, 0.0528, 0.4621]]}, "structure_after_r2scan": {"lattice_angstrom": [[11.313, -0.251, -0.249], [-0.251, 11.444, -0.124], [-0.249, -0.124, 11.469]], "sites_fractional": [["O", 0.5659, 0.1246, 0.2106], ["O", 0.3898, 0.8621, 0.7489], ["O", 0.1866, 0.7178, 0.5845], ["O", 0.3582, 0.6265, 0.7163], ["O", 0.9758, 0.3361, 0.595], ["O", 0.2052, 0.8431, 0.3529], ["O", 0.2843, 0.724, 0.9358], ["Hf", 0.9886, 0.5932, 0.8425], ["O", 0.5737, 0.5805, 0.295], ["O", 0.9324, 0.4233, 0.3659], ["O", 0.0332, 0.0938, 0.7034], ["O", 0.8159, 0.9699, 0.404], ["O", 0.1582, 0.3089, 0.4565], ["O", 0.2676, 0.9024, 0.1395], ["Hf", 0.8484, 0.2926, 0.2869], ["O", 0.2079, 0.4921, 0.5989], ["Hf", 0.5106, 0.7264, 0.6926], ["Hf", 0.2936, 0.3807, 0.3597], ["O", 0.8059, 0.5931, 0.8149], ["O", 0.8855, 0.98, 0.852], ["O", 0.8177, 0.8496, 0.0119], ["Hf", 0.6441, 0.8777, 0.9803], ["Hf", 0.9656, 0.0274, 0.3304], ["Hf", 0.4495, 0.0146, 0.8223], ["Hf", 0.6198, 0.7498, 0.2549], ["O", 0.9242, 0.1783, 0.4255], ["Hf", 0.7439, 0.8459, 0.5133], ["O", 0.7728, 0.6705, 0.1824], ["O", 0.5942, 0.8493, 0.3994], ["Al", 0.1907, 0.0278, 0.1155], ["Hf", 0.7691, 0.1202, 0.5124], ["Hf", 0.5275, 0.189, 0.3732], ["O", 0.5543, 0.3189, 0.5195], ["O", 0.5987, 0.8633, 0.6202], ["O", 0.4387, 0.3836, 0.7284], ["O", 0.4372, 0.8022, 0.2344], ["Al", 0.1161, 0.5502, 0.2135], ["O", 0.6019, 0.6103, 0.5997], ["O", 0.1925, 0.2594, 0.721], ["O", 0.4401, 0.5565, 0.0598], ["Hf", 0.9746, 0.9252, 0.712], ["O", 0.3855, 0.5139, 0.4634], ["Al", 0.1806, 0.851, 0.5031], ["O", 0.2307, 0.6496, 0.1725], ["O", 0.001, 0.6873, 0.9866], ["Al", 0.0024, 0.7049, 0.5919], ["O", 0.7442, 0.5004, 0.4686], ["O", 0.3071, 0.4095, 0.9288], ["O", 0.6392, 0.9221, 0.1722], ["Hf", 0.4719, 0.9138, 0.4977], ["Hf", 0.0507, 0.4647, 0.5025], ["Hf", 0.9165, 0.7461, 0.1185], ["Al", 0.2807, 0.7844, 0.2338], ["O", 0.5939, 0.0699, 0.4921], ["O", 0.1606, 0.548, 0.8376], ["O", 0.4837, 0.1271, 0.7018], ["O", 0.1139, 0.4767, 0.0741], ["Hf", 0.3363, 0.2712, 0.0445], ["O", 0.4818, 0.9578, 0.9935], ["O", 0.1267, 0.0737, 0.2454], ["Hf", 0.5621, 0.4852, 0.4485], ["Hf", 0.2531, 0.0593, 0.3774], ["O", 0.5757, 0.7223, 0.8598], ["O", 0.2892, 0.3568, 0.1873], ["O", 0.3275, 0.1119, 0.1293], ["O", 0.3457, 0.2115, 0.3993], ["Hf", 0.8416, 0.5782, 0.3293], ["Al", 0.3075, 0.6154, 0.5606], ["O", 0.8405, 0.7409, 0.6205], ["O", 0.7656, 0.725, 0.3874], ["O", 0.1638, 0.4995, 0.349], ["O", 0.8474, 0.1055, 0.2067], ["O", 0.6458, 0.5088, 0.9933], ["Hf", 0.0764, 0.2087, 0.5716], ["O", 0.6701, 0.2651, 0.8652], ["Al", 0.5506, 0.6275, 0.9785], ["O", 0.039, 0.751, 0.7548], ["Hf", 0.7444, 0.4322, 0.8782], ["O", 0.2969, 0.9635, 0.5274], ["O", 0.6286, 0.9849, 0.8288], ["Hf", 0.9122, 0.0139, 0.0293], ["O", 0.9775, 0.6261, 0.4553], ["O", 0.9723, 0.2947, 0.1699], ["O", 0.4064, 0.7462, 0.5305], ["O", 0.9203, 0.4294, 0.9106], ["O", 0.9642, 0.9095, 0.1829], ["Hf", 0.2322, 0.7667, 0.7809], ["O", 0.697, 0.4234, 0.7086], ["O", 0.1676, 0.9383, 0.7872], ["Hf", 0.0162, 0.3245, 0.0165], ["O", 0.5903, 0.7393, 0.075], ["Hf", 0.4467, 0.9713, 0.1643], ["O", 0.5009, 0.3673, 0.3113], ["O", 0.7395, 0.1858, 0.6704], ["O", 0.7273, 0.0551, 0.0163], ["O", 0.3323, 0.1257, 0.8905], ["O", 0.1553, 0.2385, 0.974], ["Hf", 0.161, 0.1143, 0.8413], ["Hf", 0.5675, 0.2818, 0.69], ["Hf", 0.7591, 0.1157, 0.8323], ["Hf", 0.7774, 0.5659, 0.6354], ["O", 0.0894, 0.0248, 0.9964], ["Al", 0.6972, 0.0667, 0.167], ["O", 0.505, 0.3103, 0.0687], ["O", 0.9844, 0.6208, 0.2248], ["O", 0.0316, 0.8585, 0.5507], ["O", 0.7089, 0.2245, 0.3769], ["O", 0.4224, 0.0127, 0.345], ["O", 0.8279, 0.9811, 0.6201], ["Hf", 0.2748, 0.4209, 0.752], ["Hf", 0.2633, 0.5675, 0.0079], ["O", 0.7404, 0.4162, 0.2173], ["O", 0.9053, 0.1833, 0.946], ["Hf", 0.5692, 0.4455, 0.1576], ["O", 0.9673, 0.5564, 0.6545], ["O", 0.0991, 0.056, 0.4621]]}, "run_times": ["r²SCAN and HSE06 on the channel in our DFT code, 2 runs (3 to 12 atoms): 10 to 58 s each on 16 vCPUs (AMD EPYC).", "melt, quench and vibrations of the glass with PET-MAD, 6 runs (116 atoms): 1,861 to 2,797 s each on 4 vCPUs (AMD EPYC).", "r²SCAN relaxation of the glass in our DFT code, 6 runs (116 atoms): 190 to 754 s each on 16 vCPUs (AMD EPYC, Intel Xeon).", "levels of the glass in our DFT code, once with HSE06 and twice with dielectric-dependent PBE0, 6 runs (116 atoms): 586 to 992 s each on 16 vCPUs (AMD EPYC, Intel Xeon).", "melt and quench of the film with PET-MAD, 16 runs (128 atoms): 2,129 to 2,770 s each on 4 vCPUs (AMD EPYC).", "relaxation of the sheet on the film with PET-MAD and D3, 16 runs (164 atoms): 419 to 1,686 s each on 4 vCPUs (AMD EPYC).", "r²SCAN+rVV10 relaxation of the stack in our DFT code, 16 runs (164 atoms): 115 to 272 s each on 16 vCPUs (AMD EPYC)."]}